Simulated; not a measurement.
{"formula": "InGaF6", "space_group": "P-31c", "property": "dielectric response", "method": {"name": "r²SCAN perturbation theory, at 0 K", "program": "dft", "known_error": "In our tests against measurements, in r²SCAN, electronic permittivities of main-group and closed-shell compounds were typically 4% too high (65 crystals), and static ones under 20 were 4% off (85, mostly measured at room temperature)."}, "notes": ["The indices and the reflectance, at normal incidence, hold well below the gap and above the vibrations, and the polarisability is by Clausius and Mossotti's relation. A single permittivity is a mean over directions, and the single index and the reflectance follow from the mean electronic permittivity. The principal indices are listed lowest first, and the birefringence is their spread.", "Tensors have x along a and y in the plane of a and b, and a Born tensor is that of the atom at its site's listed position, with a row for each direction of the field.", "The listed frequencies are harmonic, at Γ and transverse, with each degenerate set given once. Stability away from Γ wasn't calculated.", "The remaining notes are on the crystal's structure and ground state.", "The gap of a halide in r²SCAN is typically 25 to 35% too narrow, by our tests."], "caution": "The crystal's structure or ground state is in some doubt; see the notes after the results.", "structure": {"cell": {"a": 4.991, "c": 9.335}, "sites": [["In", "2c", "1/3", "2/3", 0.25], ["Ga", "2b", 0, 0, 0], ["F", "12i", 0.0145, 0.3153, 0.1179]], "relaxed_in": "r²SCAN", "starting_structure": "a calculated one from the Alexandria database"}, "values": {"static_permittivity": 6.23, "electronic_permittivity": 2.28, "ionic_permittivity": 3.95, "refractive_index": 1.51, "principal_refractive_indices": [1.504, 1.504, 1.523], "birefringence": 0.018, "reflectance_below_the_gap": 0.041, "electronic_polarisability_Å3_per_formula_unit": 7.2, "static_permittivity_tensor": [[5.9, 0, 0], [0, 5.9, 0], [0, 0, 6.9]], "electronic_permittivity_tensor": [[2.26, 0, 0], [0, 2.26, 0], [0, 0, 2.32]], "born_charges_e": [{"site": "In", "mean": 3.28, "tensor": [[3.22, 0, 0], [0, 3.22, 0], [0, 0, 3.39]]}, {"site": "Ga", "mean": 3.2, "tensor": [[3.12, 0.33, 0], [-0.33, 3.12, 0], [0, 0, 3.35]]}, {"site": "F", "mean": -1.08, "tensor": [[-0.76, 0.01, 0.02], [0.05, -1.35, -0.5], [0.02, -0.49, -1.12]]}], "infrared_active_frequencies_cm-1": [111, 161, 166, 187, 209, 216, 319, 345, 353, 494, 525, 533], "permittivity_that_each_adds": [0.23, 1.08, 0.82, 0.04, 0.03, 0.43, 0.51, 0.1, 0.0, 0.16, 0.28, 0.27], "other_optical_frequencies_cm-1": [96, 127, 153, 158, 188, 240, 248, 288, 295, 306, 318, 322, 337, 408, 468, 617, 620, 622], "highest_polar_longitudinal_frequency_cm-1": 628}, "ground_state": {"method": "r²SCAN", "program": "dft", "energy_above_hull_meV_per_atom": 7, "magnetic_order": "none"}, "notes_on_the_results": {"notes": ["Of the 3.95 that the ions add to the mean permittivity, 1.08 comes from the vibration at 161 cm⁻¹ (kinetic energy 72% F and 19% In), 0.82 from that at 166 cm⁻¹ (65% F and 34% In) and 0.51 from that at 319 cm⁻¹ (60% F and 40% Ga). The lowest vibration that adds 0.1 or more is at 111 cm⁻¹ (68% F and 32% Ga), and adds 0.23. The polar vibrations' mean frequency, weighted by what each adds and taken over inverse squares, is 190 cm⁻¹.", "The lowest optical vibration's kinetic energy is 54% F and 46% In, and the highest one's 83% F and 17% Ga.", "The structure's symmetry forbids piezoelectricity.", "The remaining notes are on the crystal's structure and ground state.", "The crystal lies 7 meV per atom above another structure of this formula, one from Alexandria in space group R-3."]}, "run_times": {"this_property": ["r²SCAN DFPT Γ-point phonons, permittivity and Born charges with their ground state (16 atoms, 48 k-points, further k-points of its own for the field's response): 29 s on 16 vCPUs (Intel Xeon)."]}}